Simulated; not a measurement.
{"material": "amorphous SiO₂/largely crystalline HfO₂ with an oxide layer of 50% Sr and 50% Y", "family": "dipole layers between amorphous silica and largely crystalline hafnia", "design": {"dopant": "Sr", "codopant": "Y", "share": 50}, "added_cations_1e14_per_cm2": {"Sr": 3.63, "Y": 3.63}, "method": "Learned potentials made this structure. NEP89 quenched the two films, and PET-MAD relaxed them, and then, with every mass set to 25 u, melted the middle of the stack at 5000 K, held it at 3200 K for 4.5 ps, cooled it to 1400 K in 9 ps and then to 100 K, and relaxed it. r²SCAN at 500 eV (PAW, Γ point, dipole correction) then relaxed it for up to 12 steps, towards 0.12 eV/Å. Atoms tagged 0 stayed where the potentials put them, and those tagged 2 moved as one body. The undoped stacks' and crystalline oxides' values were calculated beforehand in the DFT code, with the same PAW files. A threshold shift is the vacuum step of a blank, which is the same stack with a layer of HfO₂, less this stack's.", "check_against_measurements": "This method missed its check: for six elements, differences between mean shifts were 0.32 V off, where 0.25 was allowed and predicting no change gives 0.44. That supports a large change's direction, and not its size. The other quantities are unchecked. Measured with Sr alone, in other stacks: the most negative of five caps of unknown dose (Kirsch et al., Applied Physics Letters, 2008), whose shifts were 0.25 to 0.6 V in size (Sivasubramani et al., VLSI Symposium 2007). Measured with Y alone, in other stacks: −0.14 V for 0.1 nm of its oxide, and −0.22 V for 0.7 nm (Zheng et al., IEEE Transactions on Electron Devices, 2022).", "limits": "There is no silicon channel, gate metal or fixed charge, and the layer was put at the interface by hand. The potentials have no explicit long-range electrostatics. PET-MAD's energies favour large dipoles more than r²SCAN's do, so it probably exaggerates differences between layers. The slab's free faces can set its gap. The melt's height is fixed by an assumed volume for each oxide, which the added thickness mostly repeats.", "note": "This is one small glass. Its step scatters from glass to glass by 0.6 to 1.2 V, depending on the layer, so only the mean of many is a prediction. A state's shares are as the DFT code divides it among the atoms, and another division would give other shares.", "zero_of_the_shifts": "The blank only adds HfO₂ to HfO₂, which should shift nothing, yet its vacuum step lies 0.26 ± 0.05 V from that of the stack with no layer, for an unknown cause. So the zero of these shifts is unsure by about that much, and those from the blank were mostly more negative than the measured ones.", "threshold_shift_of_all_cells_V": {"mean": -0.611, "standard_error": 0.078, "cells": 128, "mean_from_the_stack_with_no_layer": -0.346}, "r2SCAN": {"vacuum_step_hafnia_less_silica_eV": -0.898, "slab_gap_eV": 4.214, "highest_filled_state_shares": {"O": 0.95, "Si": 0.0, "Hf": 0.03, "Y": 0.02, "Sr": 0.01}, "lowest_empty_state_shares": {"O": 0.45, "Si": 0.01, "Hf": 0.52, "Y": 0.01, "Sr": 0.02}, "threshold_shift_V": -0.956, "largest_force_left_eV_per_angstrom": 0.069, "dopants": {"Sr": {"effective_coordination_number": 5.09, "oxygen_bond_angstrom": 2.513, "share_of_its_oxygens_on_Si": 0.36, "share_of_its_oxygens_on_Hf": 0.64}, "Y": {"effective_coordination_number": 4.7, "oxygen_bond_angstrom": 2.216, "share_of_its_oxygens_on_Si": 0.53, "share_of_its_oxygens_on_Hf": 0.41}}, "Si_O_Si_bridges": 43, "oxygens_on_one_Si": 10, "O_O_bonds": 0}, "structure_from_the_learned_potentials": {"cell_angstrom": [10.5, 10.5, 29.0], "elements": "O O O O O O O O O O Si O O Si O Si O Si Si Si O O Si O Si Si O O O O O O O O O Si Si Si Si O O O O Si Si Si Si O O O O O O Si O Si Si Si O Si Si O O O Si O O O O O O O Hf O O Hf O O O Hf Hf O Hf O Hf Hf Hf Hf O Hf O O Hf O O O Hf Hf Hf O O O O O O O O O O O O Hf Hf O Hf Hf O O O Hf O O Hf O O O O O Hf O O O O O O Hf O O Hf O O O O Hf Y Y Sr O O O O O Sr Sr O O Sr O Y O O Y", "tags": "000000101001100110010111001110000001011111110011010100101011101010111111111211222211112211212122112222211112221211221211111121212122122122112222111111111111111111", "positions_angstrom": [[5.554, 1.892, 6.159], [6.562, 4.452, 5.651], [10.26, 9.547, 7.597], [0.335, 1.472, 8.715], [4.855, 10.169, 7.524], [3.696, 0.195, 5.183], [1.155, 4.825, 10.059], [0.95, 10.071, 5.27], [2.401, 9.798, 15.336], [6.982, 8.707, 7.625], [5.445, 3.518, 6.454], [4.889, 5.309, 12.595], [3.623, 1.494, 12.258], [2.313, 3.588, 6.087], [0.058, 5.784, 7.862], [3.435, 7.243, 9.445], [1.518, 5.09, 12.779], [0.138, 5.9, 6.248], [1.889, 1.726, 8.319], [5.585, 9.015, 13.951], [4.656, 7.613, 8.429], [2.271, 6.715, 8.467], [3.181, 8.412, 15.645], [8.105, 3.891, 9.58], [2.177, 0.62, 5.643], [10.296, 10.442, 8.925], [5.618, 8.589, 12.381], [0.868, 8.697, 12.419], [8.123, 1.941, 11.325], [8.821, 9.131, 5.566], [3.919, 3.954, 5.996], [5.776, 3.847, 8.043], [0.394, 7.495, 5.898], [2.238, 0.575, 7.252], [6.264, 9.827, 5.383], [5.071, 1.26, 12.989], [7.304, 8.705, 6.011], [3.178, 2.419, 10.958], [0.918, 6.132, 9.154], [9.866, 3.865, 11.678], [8.936, 0.11, 9.758], [6.11, 5.458, 10.044], [2.818, 8.378, 10.451], [4.862, 5.063, 11.006], [7.601, 5.665, 6.094], [6.919, 4.729, 8.847], [8.811, 0.499, 11.351], [4.842, 10.499, 14.026], [7.612, 5.646, 7.716], [3.718, 6.044, 10.461], [9.173, 5.46, 5.647], [9.829, 0.477, 12.582], [2.057, 3.175, 7.635], [10.387, 9.056, 6.054], [0.835, 9.85, 10.014], [5.102, 0.3, 6.04], [6.318, 9.656, 11.389], [5.566, 8.991, 8.389], [1.723, 2.821, 11.552], [1.216, 8.522, 10.864], [8.363, 3.536, 11.158], [7.103, 7.134, 5.556], [5.901, 9.403, 9.889], [1.957, 2.213, 5.221], [0.914, 4.259, 11.56], [1.336, 4.87, 5.737], [5.911, 0.674, 11.759], [7.901, 9.64, 11.775], [4.32, 3.528, 10.766], [0.371, 7.279, 10.18], [2.916, 1.62, 9.585], [5.59, 2.409, 13.946], [4.572, 4.961, 17.086], [10.418, 4.244, 16.981], [8.261, 7.086, 20.228], [1.171, 7.196, 22.285], [2.706, 1.238, 17.54], [7.981, 2.717, 17.635], [8.17, 5.83, 23.76], [9.921, 4.531, 23.389], [4.673, 1.946, 22.288], [4.673, 5.827, 23.757], [2.888, 8.242, 18.956], [8.07, 1.685, 20.15], [1.565, 3.046, 17.026], [9.997, 7.703, 19.346], [6.419, 9.779, 23.387], [6.424, 4.534, 23.387], [6.475, 8.374, 18.946], [6.473, 2.782, 19.013], [6.419, 8.307, 21.995], [3.732, 8.628, 17.149], [1.17, 1.945, 22.289], [1.357, 7.141, 20.074], [1.17, 8.636, 23.81], [8.169, 0.578, 23.764], [6.063, 10.091, 19.765], [9.824, 0.864, 19.62], [9.919, 9.781, 23.388], [2.922, 3.056, 22.003], [9.921, 3.057, 22.001], [8.168, 8.636, 23.807], [4.674, 3.387, 23.814], [4.113, 9.794, 19.632], [1.081, 1.741, 20.242], [4.445, 7.056, 20.159], [4.995, 4.618, 19.428], [4.667, 0.577, 23.759], [9.921, 8.306, 21.997], [2.921, 8.308, 21.997], [2.448, 3.529, 18.901], [8.17, 7.195, 22.282], [3.146, 5.143, 19.817], [6.433, 5.985, 17.518], [4.67, 7.195, 22.283], [2.922, 4.531, 23.39], [9.304, 6.555, 17.868], [1.172, 5.826, 23.758], [1.129, 1.825, 15.491], [6.428, 6.33, 19.572], [9.422, 7.251, 15.045], [0.898, 8.217, 17.551], [1.035, 10.306, 16.877], [6.314, 0.689, 18.216], [8.172, 3.388, 23.814], [10.018, 10.055, 15.546], [9.918, 5.778, 21.802], [8.039, 4.33, 15.482], [8.171, 1.944, 22.289], [5.313, 3.157, 17.307], [1.17, 3.384, 23.817], [2.913, 0.529, 21.803], [7.527, 4.534, 19.33], [2.921, 5.78, 21.803], [9.916, 0.528, 21.804], [2.879, 1.081, 19.566], [4.67, 8.635, 23.811], [6.418, 0.529, 21.803], [8.359, 4.652, 17.396], [4.783, 1.815, 20.131], [1.168, 0.576, 23.762], [6.422, 5.779, 21.8], [6.424, 3.058, 22.0], [2.919, 9.782, 23.388], [6.511, 4.414, 13.994], [0.411, 6.449, 16.259], [9.158, 1.963, 15.657], [1.664, 9.936, 19.09], [10.47, 1.34, 17.777], [4.49, 8.095, 14.692], [3.097, 6.178, 18.122], [9.276, 9.531, 19.111], [1.543, 0.645, 13.392], [4.803, 1.038, 16.352], [2.278, 7.13, 15.27], [2.75, 4.316, 16.025], [7.633, 8.158, 16.766], [7.038, 9.102, 14.602], [9.409, 8.906, 13.749], [5.029, 5.407, 15.259], [7.379, 4.311, 12.11], [3.201, 5.558, 14.038]]}, "structure_after_r2SCAN": {"cell_angstrom": [10.5, 10.5, 29.0], "elements": "O O O O O O O O O O Si O O Si O Si O Si Si Si O O Si O Si Si O O O O O O O O O Si Si Si Si O O O O Si Si Si Si O O O O O O Si O Si Si Si O Si Si O O O Si O O O O O O O Hf O O Hf O O O Hf Hf O Hf O Hf Hf Hf Hf O Hf O O Hf O O O Hf Hf Hf O O O O O O O O O O O O Hf Hf O Hf Hf O O O Hf O O Hf O O O O O Hf O O O O O O Hf O O Hf O O O O Hf Y Y Sr O O O O O Sr Sr O O Sr O Y O O Y", "tags": "000000101001100110010111001110000001011111110011010100101011101010111111111211222211112211212122112222211112221211221211111121212122122122112222111111111111111111", "positions_angstrom": [[5.554, 1.892, 6.159], [6.562, 4.452, 5.651], [10.26, 9.547, 7.597], [0.335, 1.472, 8.715], [4.855, 10.169, 7.524], [3.696, 0.195, 5.183], [1.1, 4.822, 10.055], [0.95, 10.071, 5.27], [2.148, 9.56, 15.258], [6.982, 8.707, 7.625], [5.445, 3.518, 6.454], [4.828, 5.195, 12.579], [3.603, 1.504, 12.229], [2.313, 3.588, 6.087], [0.058, 5.784, 7.862], [3.438, 7.227, 9.441], [1.336, 5.06, 12.772], [0.138, 5.9, 6.248], [1.889, 1.726, 8.319], [5.375, 8.87, 13.887], [4.656, 7.613, 8.429], [2.284, 6.675, 8.465], [2.96, 8.189, 15.546], [8.077, 3.851, 9.56], [2.177, 0.62, 5.643], [10.296, 10.442, 8.925], [5.524, 8.47, 12.313], [0.821, 8.663, 12.384], [8.043, 1.837, 11.251], [8.821, 9.131, 5.566], [3.919, 3.954, 5.996], [5.776, 3.847, 8.043], [0.394, 7.495, 5.898], [2.238, 0.575, 7.252], [6.264, 9.827, 5.383], [4.995, 1.148, 12.998], [7.304, 8.705, 6.011], [3.178, 2.418, 10.923], [0.917, 6.129, 9.147], [9.816, 3.718, 11.612], [8.936, 0.022, 9.761], [6.123, 5.461, 10.051], [2.802, 8.358, 10.437], [4.857, 5.029, 10.982], [7.601, 5.665, 6.094], [6.919, 4.729, 8.847], [8.755, 0.411, 11.347], [4.6, 10.349, 13.94], [7.612, 5.646, 7.716], [3.725, 6.031, 10.456], [9.173, 5.46, 5.647], [9.735, 0.414, 12.607], [2.057, 3.175, 7.635], [10.387, 9.056, 6.054], [0.858, 9.87, 10.01], [5.102, 0.3, 6.04], [6.28, 9.561, 11.395], [5.566, 8.991, 8.389], [1.732, 2.831, 11.513], [1.199, 8.513, 10.835], [8.303, 3.431, 11.127], [7.103, 7.134, 5.556], [5.9, 9.413, 9.878], [1.957, 2.213, 5.221], [0.834, 4.21, 11.53], [1.336, 4.87, 5.737], [5.89, 0.564, 11.818], [7.863, 9.525, 11.758], [4.328, 3.503, 10.675], [0.351, 7.299, 10.123], [2.918, 1.587, 9.57], [5.562, 2.233, 14.001], [4.373, 4.713, 17.021], [10.267, 4.042, 16.955], [8.01, 6.862, 20.117], [0.897, 6.94, 22.178], [2.488, 0.981, 17.424], [7.819, 2.474, 17.59], [7.896, 5.574, 23.654], [9.647, 4.275, 23.282], [4.399, 1.691, 22.181], [4.399, 5.571, 23.65], [2.63, 7.998, 18.829], [7.806, 1.435, 20.061], [1.373, 2.798, 16.918], [9.746, 7.478, 19.267], [6.145, 9.524, 23.28], [6.149, 4.278, 23.281], [6.207, 8.157, 18.879], [6.26, 2.552, 18.939], [6.145, 8.051, 21.888], [3.538, 8.37, 17.043], [0.896, 1.689, 22.182], [1.098, 6.906, 19.976], [0.895, 8.38, 23.703], [7.894, 0.322, 23.657], [5.774, 9.875, 19.676], [9.571, 0.654, 19.487], [9.644, 9.525, 23.281], [2.648, 2.801, 21.896], [9.647, 2.801, 21.894], [7.894, 8.381, 23.7], [4.4, 3.131, 23.707], [3.836, 9.565, 19.504], [0.811, 1.516, 20.139], [4.161, 6.809, 20.046], [4.746, 4.394, 19.312], [4.393, 0.322, 23.653], [9.647, 8.051, 21.891], [2.646, 8.052, 21.891], [2.28, 3.227, 18.803], [7.896, 6.939, 22.175], [2.884, 4.893, 19.712], [6.239, 5.768, 17.461], [4.396, 6.94, 22.176], [2.648, 4.275, 23.283], [9.106, 6.352, 17.766], [0.897, 5.57, 23.651], [0.917, 1.623, 15.373], [6.167, 6.11, 19.48], [9.25, 7.072, 14.928], [0.742, 7.972, 17.452], [0.807, 10.062, 16.819], [6.102, 0.442, 18.118], [7.897, 3.132, 23.707], [9.736, 9.83, 15.558], [9.644, 5.522, 21.695], [7.93, 4.146, 15.458], [7.897, 1.688, 22.182], [5.148, 2.925, 17.219], [0.896, 3.129, 23.71], [2.639, 0.273, 21.696], [7.294, 4.3, 19.271], [2.647, 5.524, 21.696], [9.642, 0.273, 21.697], [2.62, 0.869, 19.459], [4.396, 8.379, 23.704], [6.144, 0.273, 21.696], [8.204, 4.414, 17.38], [4.546, 1.56, 20.021], [0.894, 0.321, 23.655], [6.148, 5.523, 21.693], [6.149, 2.802, 21.893], [2.645, 9.526, 23.281], [6.419, 4.287, 13.989], [0.207, 6.207, 16.156], [8.952, 1.738, 15.547], [1.406, 9.725, 18.973], [10.285, 1.154, 17.677], [4.249, 7.92, 14.54], [2.822, 5.9, 18.011], [9.072, 9.312, 18.941], [1.504, 0.519, 13.304], [4.607, 0.813, 16.299], [2.088, 6.881, 15.193], [2.625, 4.03, 15.91], [7.45, 8.0, 16.727], [6.8, 8.978, 14.593], [9.308, 8.755, 13.71], [4.891, 5.238, 15.225], [7.318, 4.182, 12.099], [3.087, 5.364, 13.988]]}, "run_times": ["melt and quench of 2 cells with the learned potential PET-MAD, 64 runs (162 atoms): 1,998 to 7,492 s each on 4 vCPUs (AMD EPYC, Intel Xeon).", "r²SCAN relaxation, 128 runs (162 atoms): 122 to 1,138 s each on 16 vCPUs (AMD EPYC, Intel Xeon).", "HSE06 single point, 4 runs (162 atoms): 464 to 1,174 s each on 16 vCPUs (AMD EPYC, Intel Xeon)."]}